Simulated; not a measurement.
{"formula": "LiNbO3", "space_group": "R-3", "property": "lattice thermal conductivity", "of": {"temperature_K": 300}, "method": {"name": "the phonons' Boltzmann equation with three-phonon, four-phonon and isotope scattering, and wave-like tunnelling between branches, on forces from r²SCAN", "program": "The DFT code, phono3py 4.13 and FourPhonon 1.3, with our own scripts for the force constants", "known_error": "In our test of r²SCAN near 300 K on 7 crystals with such strongly damped phonons, it was typically a factor of 1.4 from the measured value, and mostly too low."}, "notes": ["The conductivity is a mean over directions, for the perfect lattice as it is at 0 K, whether or not that survives to this temperature.", "The force constants were fitted to the forces in 142 randomly displaced supercells, with Born charges found by perturbation theory with r²SCAN.", "The strongest bonds set the cubic forces' share, which says little of a loosely held atom.", "The carriers' medians are weighted by the heat that each mode carries, and that of the free path needn't be the product of the other two. These medians follow whichever modes still carry the heat, so more scattering can raise them.", "Branches are counted from the lowest at each wavevector.", "The phonons' mesh has 1,089 wavevectors, and a listed mode's share of the heat is that of all its equivalent wavevectors together. The modes nearest Γ also stand for the longer waves that the mesh misses, so their shares, and those of the lowest frequencies, depend on the mesh. The four-phonon rates are sampled at random, so the lifetime and share of a mode that is scattered mostly that way can be far off.", "Tunnelling between branches is in the conductivity, and is left out of the shares of the heat and of the medians.", "The grains' walls are taken to scatter every phonon. The values by axis within one grain have the bulk crystal's tunnelling.", "Wavevectors q are in the reciprocal axes of the conventional cell.", "The remaining notes are on the crystal's structure and ground state.", "A real form can lie above another if it is made at high pressure or temperature. DFT can also misrank two forms, as r²SCAN puts rutile above anatase, and hcp Co above bcc.", "In a wide-gap oxide of Ti, V, Nb, Ta, Mo or W, the gap in r²SCAN is typically 0 to 15% below the measured edge of absorption, by our tests."], "caution": "Some of these results are doubtful; see the notes after them.", "structure": {"cell": {"a": 5.209, "c": 14.218}, "sites": [["Li", "6c", 0, 0, 0.1432], ["Nb", "6c", 0, 0, 0.3562], ["O", "18f", 0.0289, 0.3173, 0.2556]], "relaxed_in": "r²SCAN", "starting_structure": "a measured one from the Crystallography Open Database"}, "values": {"conductivity_W_per_m_K": 2.9, "conductivity_by_axis_W_per_m_K": {"a": 3.2, "b": 3.2, "c": 2.4}, "isotopically_pure_conductivity_W_per_m_K": 2.9, "conductivity_in_100_nm_grains_W_per_m_K": 2.6, "conductivity_by_axis_within_one_100_nm_grain_W_per_m_K": {"a": 2.8, "b": 2.8, "c": 2.0}, "frequency_below_which_heat_is_carried_in_100_nm_grains_cm-1": {"50%": 86, "90%": 350}, "percent_of_heat_by_the_lowest_three_branches_in_100_nm_grains": 78, "lattice_thermal_diffusivity_mm2_per_s": 1.0, "isochoric_heat_capacity_MJ_per_m3_K": 2.82, "heat_carriers": {"median_free_path_nm": 8.9, "median_speed_km_per_s": 3.5, "median_lifetime_ps": 2.5, "percent_of_heat_capacity_that_carries_half_the_heat": 1.3}, "frequency_below_which_heat_is_carried_cm-1": {"50%": 80, "90%": 314}, "percent_of_heat_by_frequency_cm-1": {"0 to 100": 65, "100 to 200": 20, "200 to 300": 4, "300 to 400": 4, "400 to 500": 2, "500 to 600": 2, "over 600": 4}, "percent_of_heat_by_branch": {"1": 13, "2": 40, "3": 28, "4": 3, "5": 0, "6": 0, "7 to 30": 15}, "modes_that_carry_the_most_heat": [{"branch": 3, "at": "q = (1/11, 0, 0)", "equivalent_wavevectors": 6, "frequency_cm-1": 48, "speed_km_per_s": 6.9, "lifetime_ps": 6.9, "percent_of_heat": 4.7}, {"branch": 2, "at": "q = (1/11, 0, 0)", "equivalent_wavevectors": 6, "frequency_cm-1": 24, "speed_km_per_s": 3.6, "lifetime_ps": 23, "percent_of_heat": 4.1}, {"branch": 2, "at": "q = (0, 1/11, 1/3)", "equivalent_wavevectors": 6, "frequency_cm-1": 41, "speed_km_per_s": 3.9, "lifetime_ps": 15, "percent_of_heat": 3.3}, {"branch": 2, "at": "q = (1/11, 0, 1/3)", "equivalent_wavevectors": 6, "frequency_cm-1": 40, "speed_km_per_s": 4.0, "lifetime_ps": 14, "percent_of_heat": 3.3}, {"branch": 3, "at": "q = (1/11, 0, 1/3)", "equivalent_wavevectors": 6, "frequency_cm-1": 54, "speed_km_per_s": 6.0, "lifetime_ps": 3.5, "percent_of_heat": 1.8}, {"branch": 3, "at": "q = (0, 0, 1/3)", "equivalent_wavevectors": 2, "frequency_cm-1": 41, "speed_km_per_s": 5.1, "lifetime_ps": 10, "percent_of_heat": 1.7}, {"branch": 3, "at": "q = (0, 1/11, 1/3)", "equivalent_wavevectors": 6, "frequency_cm-1": 51, "speed_km_per_s": 5.6, "lifetime_ps": 3.6, "percent_of_heat": 1.6}, {"branch": 3, "at": "q = (1/11, 1/11, 0)", "equivalent_wavevectors": 6, "frequency_cm-1": 80, "speed_km_per_s": 6.3, "lifetime_ps": 3.2, "percent_of_heat": 1.5}], "heat_capacity_weighted_anharmonic_linewidth_percent_of_frequency": 7.5, "that_linewidth_without_four_phonon_scattering_percent": 3.9, "cubic_forces_at_classical_thermal_displacements_percent_of_harmonic": 15, "four_phonon_percent_of_heat_carrying_phonons_scattering": 16, "tunnelling_percent_of_conductivity": 19}, "measured": ["Measured on LiNbO3 (R3c): thermal conductivity 4.6 W/(m K).", "Measured on LiNbO3 (R3c): thermal conductivity 4.5 W/(m K) (single crystal, in the basal plane, 300 K).", "Measured on LiNbO3 (R3c): thermal conductivity 4.4 W/(m K) (single crystal, along c, 300 K)."], "ground_state": {"method": "r²SCAN", "program": "dft", "energy_above_hull_meV_per_atom": 31, "magnetic_order": "none"}, "notes_on_the_results": {"notes": ["The conductivity would be 19% higher without four-phonon scattering, and 1% lower in the relaxation-time approximation.", "Our own correction for the longest sound waves, which phono3py's mesh samples poorly, gives 8% of the conductivity.", "Tunnelling isn't calculated again for the mean values without four-phonon scattering, with one isotope of each element and in grains, but is held at 0.56 W/(m K).", "By the fitted force constants, the lowest optical mode at Γ is 174 cm⁻¹, moving the atoms mostly along c, with 89% of its kinetic energy on Nb; and the lowest mode of the waves that double the cell, at q = (0, 0, 3/2), is 51 cm⁻¹, moving the atoms mostly perpendicular to c, with 69% of its kinetic energy on Nb and 30% on O.", "At 300 K its phonons are strongly damped. Heat then also shifts their frequencies, which is left out, and can change the value by a third or more.", "A separate calculation of its harmonic spectrum, by frozen waves, found no imaginary mode at its own wavevectors.", "The remaining notes are on the crystal's structure and ground state.", "The crystal lies 31 meV per atom above another structure of this formula, a measured one (COD 2101175) in space group R3c."]}, "run_times": {"this_property": ["Drawing of randomly displaced supercells: 2 s on 4 vCPUs (Intel Xeon).", "r²SCAN single point, 144 runs: from 7 s (30 atoms, 12 k-points) to 24 s (50 atoms, 2×2×2 k-mesh) on 4 vCPUs (AMD EPYC), summing to 37 min.", "r²SCAN single point, 2 runs (50 atoms, 12 k-points): 8 to 9 s each on 16 vCPUs (AMD EPYC).", "r²SCAN DFPT permittivity and Born charges with their ground state (10 atoms, 98 k-points, further k-points of its own for the field's response): 5 s on 16 vCPUs (AMD EPYC).", "phono3py and FourPhonon, phonon Boltzmann transport with three-phonon scattering and randomly sampled four-phonon processes, after a fit of force constants to given forces (10 atoms, 1,089 three-phonon q-points): 4.4 min on 16 vCPUs (AMD EPYC).", "Together these used 3.7 vCPU-hours."]}}